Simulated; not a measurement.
{"series": "He through sheets with one metal vacancy", "what_changes": "the sheet", "about": "These values are gathered from the members' own records, and the series may have further members that aren't given here. A pair of members is compared in the methods that have both. The methods disagree on it if two put it in opposite orders, each by more than any stated margin, and it's otherwise too close to tell if one is within that margin. Signs are counted likewise. A percentage is null where the mean size is within the margin. Agreement between methods doesn't show that they're right.", "quantities": [{"quantity": "the highest saddle on the lowest way through that was found, over the free gas and the empty sheet (negative where it's no barrier to a molecule that comes from the gas), in eV", "methods_and_checks": ["Plane-wave PAW DFT in VASP 6.6.1, on a neutral, free-standing sheet. r²SCAN+rVV10 (in TaS₂ and NbS₂, rev-vdW-DF2) relaxed the minima and paths, which the learned potential PET-MAD-S 1.6 proposed, and the other functionals are single points at its structures. Energies are static, with no zero-point terms. This kind missed four of its five marks against measurements, in r²SCAN+rVV10, one of them only for want of two rates. The barriers out of bilayer silica's cage for Ar, Kr and Xe are 1% under, 11% over and 22% over those that we infer from release temperatures on Ru (Zhong et al., Adv. Funct. Mater. 29, 1806583), so their rise from Ar to Xe is 57% too steep. Ten wells on graphene are 19% deeper in all than values scaled from graphite's, and neon's twice as deep. Three wells' heights are within 4%. Of twelve measured limits on rates through perfect sheets, ten are met, and for two we have no rate. We found no measured barrier for a known vacancy, boundary or hole, so those are unchecked. The search can miss a lower path or minimum. Eight random cases were searched again, harder and from another seed: seven gave the same within 2 meV, and one a top 16% higher. In cells 1.8 times as large, three cases on graphene and h-BN had tops and wells within 7%. The other functionals are at the main one's lattice constant, so part of their spread is strain. In graphene and h-BN, RPBE gains about 0.8 eV for each Å by which the sheet's bonds lengthen in all, which can be most of a low barrier, and rev-vdW-DF2 a third of that. On the chalcogenides that turns the relaxations' noise into up to 0.01 eV, or all of helium's well. "], "members": [{"member": "monolayer 1H-MoSe₂", "note": "In r²SCAN+rVV10 the cell's moment at the top isn't that of the empty sheet and the free gas, so the top and any rate assume that the spin changes freely on the way.", "r²SCAN+rVV10": 1.56, "HSE06+D3(BJ)": 1.64, "rev-vdW-DF2": 1.37, "RPBE+D3(0)": 1.55}, {"member": "monolayer 1H-MoS₂", "r²SCAN+rVV10": 1.43, "HSE06+D3(BJ)": 1.27, "rev-vdW-DF2": 1.37, "RPBE+D3(0)": 1.52}], "agreement": {"margin": 0.05, "all methods": {"on_each_member's_sign": {"agree": 2, "disagree": 0}, "on_each_pair's_order": {"agree": 0, "disagree": 0, "too_close_to_tell": 1}}, "HSE06+D3(BJ) against r²SCAN+rVV10": {"on_each_member's_sign": {"agree": 2, "disagree": 0}, "on_each_pair's_order": {"agree": 1, "disagree": 0}, "mean_difference": -0.04, "mean_absolute_difference_as_percent_of_the_mean_size": 8.0, "mean_absolute_difference_in_changes_between_members_as_percent_of_their_mean_size": 184.6}, "rev-vdW-DF2 against r²SCAN+rVV10": {"on_each_member's_sign": {"agree": 2, "disagree": 0}, "on_each_pair's_order": {"agree": 0, "disagree": 0, "too_close_to_tell": 1}, "mean_difference": -0.125, "mean_absolute_difference_as_percent_of_the_mean_size": 8.4, "mean_absolute_difference_in_changes_between_members_as_percent_of_their_mean_size": 100.0}, "RPBE+D3(0) against r²SCAN+rVV10": {"on_each_member's_sign": {"agree": 2, "disagree": 0}, "on_each_pair's_order": {"agree": 0, "disagree": 0, "too_close_to_tell": 1}, "mean_difference": 0.04, "mean_absolute_difference_as_percent_of_the_mean_size": 3.3, "mean_absolute_difference_in_changes_between_members_as_percent_of_their_mean_size": 76.9}}}, {"quantity": "the lowest unbonded minimum that was found at the opening before any hump of the way through, from above, over the free gas and the empty sheet (negative where it binds), in eV", "methods_and_checks": ["Plane-wave PAW DFT in VASP 6.6.1, on a neutral, free-standing sheet. r²SCAN+rVV10 (in TaS₂ and NbS₂, rev-vdW-DF2) relaxed the minima and paths, which the learned potential PET-MAD-S 1.6 proposed, and the other functionals are single points at its structures. Energies are static, with no zero-point terms. This kind missed four of its five marks against measurements, in r²SCAN+rVV10, one of them only for want of two rates. The barriers out of bilayer silica's cage for Ar, Kr and Xe are 1% under, 11% over and 22% over those that we infer from release temperatures on Ru (Zhong et al., Adv. Funct. Mater. 29, 1806583), so their rise from Ar to Xe is 57% too steep. Ten wells on graphene are 19% deeper in all than values scaled from graphite's, and neon's twice as deep. Three wells' heights are within 4%. Of twelve measured limits on rates through perfect sheets, ten are met, and for two we have no rate. We found no measured barrier for a known vacancy, boundary or hole, so those are unchecked. The search can miss a lower path or minimum. Eight random cases were searched again, harder and from another seed: seven gave the same within 2 meV, and one a top 16% higher. In cells 1.8 times as large, three cases on graphene and h-BN had tops and wells within 7%. The other functionals are at the main one's lattice constant, so part of their spread is strain. In graphene and h-BN, RPBE gains about 0.8 eV for each Å by which the sheet's bonds lengthen in all, which can be most of a low barrier, and rev-vdW-DF2 a third of that. On the chalcogenides that turns the relaxations' noise into up to 0.01 eV, or all of helium's well. "], "members": [{"member": "monolayer 1H-MoSe₂", "r²SCAN+rVV10": -0.009, "HSE06+D3(BJ)": -0.021, "rev-vdW-DF2": -0.015, "RPBE+D3(0)": -0.021}, {"member": "monolayer 1H-MoS₂", "r²SCAN+rVV10": -0.011, "HSE06+D3(BJ)": -0.03, "rev-vdW-DF2": -0.016, "RPBE+D3(0)": -0.021}], "agreement": {"margin": 0.02, "all methods": {"on_each_member's_sign": {"agree": 0, "disagree": 0, "too_close_to_tell": 2}, "on_each_pair's_order": {"agree": 0, "disagree": 0, "too_close_to_tell": 1}}, "HSE06+D3(BJ) against r²SCAN+rVV10": {"on_each_member's_sign": {"agree": 0, "disagree": 0, "too_close_to_tell": 2}, "on_each_pair's_order": {"agree": 0, "disagree": 0, "too_close_to_tell": 1}, "mean_difference": -0.0155, "mean_absolute_difference_as_percent_of_the_mean_size": null, "mean_absolute_difference_in_changes_between_members_as_percent_of_their_mean_size": null}, "rev-vdW-DF2 against r²SCAN+rVV10": {"on_each_member's_sign": {"agree": 0, "disagree": 0, "too_close_to_tell": 2}, "on_each_pair's_order": {"agree": 0, "disagree": 0, "too_close_to_tell": 1}, "mean_difference": -0.0055, "mean_absolute_difference_as_percent_of_the_mean_size": null, "mean_absolute_difference_in_changes_between_members_as_percent_of_their_mean_size": null}, "RPBE+D3(0) against r²SCAN+rVV10": {"on_each_member's_sign": {"agree": 0, "disagree": 0, "too_close_to_tell": 2}, "on_each_pair's_order": {"agree": 0, "disagree": 0, "too_close_to_tell": 1}, "mean_difference": -0.011, "mean_absolute_difference_as_percent_of_the_mean_size": null, "mean_absolute_difference_in_changes_between_members_as_percent_of_their_mean_size": null}}}]}